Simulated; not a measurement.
{"formula": "SrYAuS3", "space_group": "P2_1/m", "property": "orbital make-up of the electronic states", "method": {"name": "r²SCAN, with Löwdin's projections of the states", "program": "our DFT code", "known_error": "In our tests on 61 crystals, our DFT code and VASP agreed within 0.05 eV on a centre and 1 point on a share nine times in ten, but another choice of orbitals often changes a share by 10 to 60% of itself, and typically moves a centre by 0.1 eV, or by 0.3 for an early metal's d and 0.7 for a metal's p."}, "notes": ["Our DFT code projects the states on free atoms' orbitals, made orthogonal by Löwdin's method, and our own script averages over energy, so counts and shares are approximate.", "A shell's centre is the mean energy of the middle 80% of its filled states, over all its element's atoms, and its marks are the means around their 10% and 90% points. Its count includes its share of the bonds, so a formally empty shell has one too.", "Energies are from the valence-band top, and states are counted down to −12 eV, or −17 for Y 4d and S 3p. A shell may have gaps between its marks, so its centre is a mean and needn't be a level. Weight in a distant band can pull a mark far out, and the centre too.", "The shares of the highest filled and the lowest empty state are means over any states that are degenerate with them. Those within 0.3 eV can differ, since a flatter band nearby can outweigh that state.", "The empty d shell of Sr is projected on for the shares, and not for the counts.", "The d shells of Sr and Y are wide enough to take in part of the neighbours' states, so their weight in the filled states can be too high.", "These states are calculated without spin–orbit coupling, which would split Au 5d, and could mix or swap the make-up of the band edges.", "The remaining notes are on the crystal's structure and ground state.", "The ground state's two gaps alone don't show whether spin–orbit coupling has inverted the bands."], "caution": "Some of these results are doubtful; see the notes after them.", "values": {"filled_shells": {"Y 4d": {"electrons_per_atom": 1.8, "centre_eV": null, "lower_mark_eV": null, "upper_mark_eV": -1.9}, "Au 5d": {"electrons_per_atom": 9.6, "centre_eV": -4.17, "lower_mark_eV": -5.5, "upper_mark_eV": -1.7}, "S 3p": {"electrons_per_atom": 4.9, "centre_eV": -3.01, "lower_mark_eV": -5.1, "upper_mark_eV": -1.4}}, "shares_within_0.3_eV_of_the_valence_band_top_percent": {"S 3p": 60, "Au 5d": 33, "Sr 4d": 3, "Y 4d": 2, "the rest": 3}, "shares_within_0.3_eV_of_the_conduction_band_bottom_percent": {"S 3p": 30, "Sr 4d": 16, "Y 4d": 11, "Au 5d": 2, "the rest": 41}, "shares_of_the_highest_filled_state_percent": {"S 3p": 65, "Au 5d": 31, "Sr 4d": 1, "Y 4d": 1, "the rest": 1}, "shares_of_the_lowest_empty_state_percent": {"S 3p": 28, "Sr 4d": 16, "Y 4d": 6, "Au 5d": 3, "the rest": 48}}, "structure": {"cell": {"a": 7.714, "b": 3.986, "c": 9.595, "beta": 106.53}, "sites": [["Sr", "2e", 0.2515, 0.25, 0.2854], ["Y", "2e", 0.6893, 0.25, 0.1615], ["Au", "2e", 0.126, 0.25, 0.5844], ["S", "2e", 0.061, 0.25, 0.8277], ["S", "2e", 0.5701, 0.25, 0.8653], ["S", "2e", 0.6927, 0.25, 0.4568]], "relaxed_in": "r²SCAN", "starting_structure": "a calculated one from the Open Quantum Materials Database"}, "ground_state": {"method": "r²SCAN", "program": "our DFT code", "energy_above_hull_meV_per_atom": 86, "magnetic_order": "none"}, "notes_on_the_results": {"notes": ["Part of Y 4d lies far down, among the s bands, which pull its lower mark down to −12.2 eV, and can pull its centre too, which comes out at −4.18 eV, so neither is given as a value.", "The rest of the states lies in shells that aren't named, such as most elements' outer s, or in no orbital, as between the atoms. At the conduction-band bottom it is so large that the named shells are a poor description. Most metals' empty p shells aren't projected on, so their neighbours' counts and shares take in part of that weight.", "The remaining notes are on the crystal's structure and ground state.", "In r²SCAN, a gap as narrow as this crystal's is often half the real one, or less."]}, "run_times": {"this_property": ["Our DFT code, r²SCAN single point with density of states, 2 runs (12 atoms, 128 k-points, 672-point k-mesh for the density of states): 22 to 28 s each on 16 vCPUs (AMD EPYC).", "Of these, the runs added for the analysis of the shells (methods run: r²SCAN) used 5.9 vCPU-minutes.", "Of these, the runs added for the analysis of the band edges (methods run: r²SCAN) used 7.5 vCPU-minutes.", "A calculation may also rest on runs that weren't added for it."]}}